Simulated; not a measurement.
{"formula": "K2Hf(AsO4)2", "space_group": "P-3", "property": "band gap", "method": {"name": "HSE06, without phonons or spin–orbit coupling, but for the values that name the coupling", "program": "dft"}, "notes": ["HSE06's band edges were sought on its k-mesh, at points where the ground state's bands lie at or near their edges, and where its own levels pointed to a narrower gap. So a place that symmetry doesn't fix is usually taken from those bands, and is only rough.", "The change that spin–orbit coupling makes to the gap is from HSE06 made self-consistent with it.", "Coordinates of k are in the reciprocal axes of the conventional cell."], "values": {"band_gap_eV": 6.12, "gap_type": "indirect", "valence_top_at": "near k = (0.33, 0.33, 0.11)", "conduction_bottom_at": "Γ", "least_direct_gap_eV": 6.19, "least_direct_gap_at": "Γ", "band_gap_with_spin_orbit_eV": 6.12, "least_direct_gap_with_spin_orbit_eV": 6.17}, "structure": {"cell": {"a": 5.257, "c": 9.311}, "sites": [["K", "2d", "1/3", "2/3", 0.3524], ["Hf", "1a", 0, 0, 0], ["As", "2d", "1/3", "2/3", 0.8096], ["O", "2d", "1/3", "2/3", 0.6314], ["O", "6g", 0.0535, 0.343, 0.8696]], "relaxed_in": "r²SCAN", "starting_structure": "a calculated one, made by putting other elements into a structure from the Materials Project or the Crystallography Open Database and relaxing it with the learned potential PET-OMat"}, "ground_state": {"method": "r²SCAN", "program": "dft", "energy_above_hull_meV_per_atom": 0, "band_gap_eV": 4.99, "band_gap_with_spin_orbit_eV": 4.99, "magnetic_order": "none"}, "notes_on_the_results": {"on_the_method": {"known_error": "In our tests on 19 crystals other than halides to which it gave over 6 eV, HSE06 missed the measured gap, mostly an edge of absorption, by 0.65 eV on average, and was usually too narrow."}}, "run_times": {"this_property": ["HSE06 single point with band energies, 2 runs (13 atoms, 32 k-points): 9 s (bands at 1 k-point) and 15 s (bands at 2 k-points) on 16 vCPUs (AMD EPYC).", "HSE06+SOC single point with band energies (13 atoms, 32 k-points, bands at 1 k-point): 84 s on 16 vCPUs (AMD EPYC).", "Together these used 29 vCPU-minutes."]}}